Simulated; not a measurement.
{"formula": "MnPd15Sb4", "space_group": "P4/mmm", "property": "magnetocrystalline anisotropy and orbital moments", "method": {"name": "r²SCAN with spin–orbit coupling, in the projected form, by second variation, summed by tetrahedra", "program": "dft", "known_error": "On 20 ferromagnetic metals in our tests, given their measured structures and orders, it had the measured easy direction for 16 and the anisotropy constant within a factor of two for 10, but another order can reverse its sign. r²SCAN has no unique form for spins that can tilt. On 60 random magnets with small cells, in the DFT code but with smearing, older PAW data and coarser k-meshes, the spin–orbit part in its multicollinear form, which we trust less, differed from the projected form's by a median of 21%, and had the other sign for 6. In the projected form, second variation came within 10% of self-consistent runs for 56 of the 58 of those that had both."}, "notes": ["These values belong to the calculated collinear order, which may well not be the real one, and another order would have others.", "The anisotropy is for 0 K, and includes the dipolar energy. We haven't tested the orbital moments against measurements.", "An element's sites are numbered as they come in the structure.", "The remaining notes are on the crystal's structure and ground state.", "r²SCAN can give a metal moments that are too large, or that the real one lacks, and can choose the wrong order."], "caution": "The crystal's structure or ground state is in some doubt; see the notes after the results.", "structure": {"cell": {"a": 4.012, "c": 19.867}, "sites": [["Mn", "1a", 0, 0, 0], ["Pd", "1c", 0.5, 0.5, 0], ["Pd", "2e", 0, 0.5, 0.5], ["Pd", "2h", 0.5, 0.5, 0.2001], ["Pd", "2h", 0.5, 0.5, 0.3998], ["Pd", "4i", 0, 0.5, 0.0964], ["Pd", "4i", 0, 0.5, 0.2986], ["Sb", "2g", 0, 0, 0.1905], ["Sb", "2g", 0, 0, 0.3972]], "relaxed_in": "r²SCAN", "starting_structure": "a calculated one from the Alexandria database"}, "values": {"anisotropy_constant_MJ_per_m3": -0.024, "anisotropy_energy_meV_per_magnetic_atom": -0.048, "easy_plane_at_right_angles_to": "c", "direction_is_clear_of_the_k_point_error": true, "spin_magnetisation_T": 0.18, "orbital_moments_μB": {"spins along c": {"Mn": 0.015, "Pd1": 0.008, "Pd3": 0.003, "Pd5": 0.007}, "spins along a": {"Mn": 0.015, "Pd1": 0.009, "Pd3": 0.006, "Pd5": 0.004}}}, "ground_state": {"method": "r²SCAN", "program": "dft", "energy_above_hull_meV_per_atom": 38, "magnetic_order": "ferromagnetic", "kind_of_order_is_decided_in_this_method": false}, "notes_on_the_results": {"notes": ["Spin–orbit coupling is added to the collinear state by second variation. In r²SCAN the spin moments within atomic spheres are Mn 4.28, Pd1 0.13, Pd3 0.04, Pd5 0.07 μB.", "The spins lie in the plane at right angles to c. Along c they cost 0.048 meV per magnetic atom more, so K = −0.0241 MJ/m³, to within about 0.0064 from the k-points and how they are summed.", "In meV per magnetic atom, the energy along a less that along c is made of +0.049 from spin–orbit coupling in second variation with smearing, −0.002 from removing the smearing and −0.095 from the dipolar fields between the atoms (without a sample's shape). Half the change in each element's spin–orbit energy is Mn +0.034, Pd +0.021, Sb −0.023. That splits what two elements cause together equally between them, and would add up to the first part if second order were exact.", "Orbital moments are means over a site's atoms, projected on orthogonalised (Löwdin) atomic orbitals, in second variation, and positive where parallel to the atom's spin.", "The anisotropy field 2|K|/M would be 0.342 T, but no field, magnetic hardness or energy product is given as a value where μ₀M is under 0.2 T.", "The dipolar part is summed over the spin density of the run without spin–orbit coupling. It leaves out each atom's field on itself, taking an atom to be all the points that lie nearest to it.", "In its projected form, r²SCAN sees the spin density only along the direction that is being tested, so a tilt of the spins away from that direction has no exchange field.", "The finest k-mesh has 1,296 points. The directions' energies are summed on it by tetrahedra, which have no smearing but converge more slowly with the k-mesh. The density, the spin and orbital moments and the elements' shares have a Gaussian smearing of 0.1 eV. The PAW data and the cutoff, of 528 eV, are the defaults of the DFT code.", "The remaining notes are on the crystal's structure and ground state.", "The magnetic order is undecided, since the lowest states are too close to rank with confidence."]}, "run_times": {"this_property": ["r²SCAN single point (20 atoms, 162 k-points, spin-polarised): 42 s on 8 vCPUs (Intel Xeon).", "NumPy and SciPy, dipolar sum over the spin density: 11 s on 8 vCPUs (Intel Xeon).", "r²SCAN single point with force-theorem magnetic anisotropy, continued from the converged state, 2 runs (20 atoms, 162 k-points, spin-polarised): 2.2 min and 6.3 min (1,296-point k-mesh for the non-self-consistent bands) on 8 vCPUs (Intel Xeon).", "Together these used 76 vCPU-minutes."]}}